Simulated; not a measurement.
{"series": "Scattering at the faces of Mo (bcc), with one adsorbed N in the cell", "what_changes": "the face", "about": "These values are gathered from the members' own records, and the series may have further members that aren't given here. A pair of members is compared in the methods that have both. The methods disagree on it if two put it in opposite orders, each by more than any stated margin, and it's otherwise too close to tell if one is within that margin. Signs are counted likewise. A percentage is null where the mean size is within the margin. Agreement between methods doesn't show that they're right.", "quantities": [{"quantity": "the defect's cross-section, in Å²", "methods_and_checks": ["Plane-wave PAW DFT in the DFT code gave the probabilities with which the face reflects each Bloch state at the Fermi level of a half-infinite crystal into each other one. Boltzmann's equation then gave what that costs a current along the face, with the crystal's own band velocities and one mean free path for all states. Nothing is fitted. Structures were relaxed in r²SCAN (with rVV10 under a sheet), in cells about 1 nm wide, but for steps and ordered layers. A learned potential first relaxed any defects and roughness, and annealed or melted any cover that was laid at random, which may have ordered. All methods share those structures. Faces and their endings were chosen by their geometry, and not by their energies. drift_lost is 0 for a face that keeps every electron's velocity along it, and 1 for a diffuse one, and it passes 1 where electrons are turned back. One minus it is the specularity that gives a thick film the same resistivity under Fuchs' boundary condition on this crystal's own Fermi surface. That isn't the one that the free-electron formula would fit, nor the share that keeps its wavevector. The added resistivity times the thickness is for one such face on a film that is much thicker than the mean free path, and doesn't depend on that path. Both are means over the current's directions in the face, unless one is named. A point defect's cross-section is the rise in drift_lost over the flat bare face's, times the area for each defect. The atoms are frozen. Left out are roughness on scales beyond the cell, any conduction by surface states or by a covering layer itself, collisions while an electron lingers at the face, and a thin film's own quantised bands. This method missed its lab check. The main method differed from 14 measured rises in resistivity of thin single-crystal films, of 6 elemental metals, by a factor of 1.8 on average (all too low), with a guessed roughness or cover and the other face diffuse. In the one magnet it was over fourfold too low. It differed from 12 measured effects of covering or roughening a face by a factor of 2.0 on average, and on differences between one metal's covers did hardly better than predicting none. Nearly all of those measurements are from one laboratory. No compound has a firm check. Earlier calculations of scattering at faces missed too. For adsorbates in eight small cells, a cutoff of 570 eV, a thicker slab and a denser self-consistent mesh each moved drift_lost by at most 1.5%, four times the summed k-points by at most 3% (but one bare face's by 7%), and a deeper and finer relaxation by at most 6%. Cells 1.5 times as wide moved it by at most 3% for four rough faces and by +13% for an oxidised one, and raised four lone adsorbates' cross-sections by 0 to 23%. A smearing of 0.2 eV can itself change a face's reflections. Quantum wave packets, in tight-binding models fitted to DFT, were run on wide unrelaxed films 4 to 10 nm thick, with a lifetime of 15 fs. Their rise over the bulk's resistivity was the following multiple of this model's for the same finite film: 1.07 to 1.4 for rough Cu(111) and Cu(100), 1.4 to 1.6 for rough Rh(111), 1.6 to 2.4 for rough Mo(100), 0.8 to 0.9 for flat Cu(111), 1.2 to 1.3 for flat Rh(111), and 1.6 to 1.9 for flat Mo(100). On flat Cu(100) they gave a rise of 2 to 4%, where this model gives under 0.5%."], "members": [{"member": "Mo(110)", "note": "It has one in each 112 Å².", "r²SCAN": 34.1, "PBEsol": 33.3, "LAK": 35.9}, {"member": "Mo(100)", "note": "It has one in each 159 Å². In this cell the flat bare face is reconstructed, with its outermost atoms 0.25 Å rms off the crystal's period. It may differ in another cell or when warm.", "r²SCAN": 16.0, "PBEsol": 16.4, "LAK": 16.4}, {"member": "Mo(211)", "note": "It has one in each 146 Å².", "r²SCAN": 26.9, "PBEsol": 24.0, "LAK": 28.2}, {"member": "Mo(111)", "note": "It has one in each 155 Å².", "r²SCAN": -9.3, "PBEsol": -8.5, "LAK": -8.4}], "agreement": {"margin": 1.5, "all methods": {"on_each_member's_sign": {"agree": 4, "disagree": 0}, "on_each_pair's_order": {"agree": 6, "disagree": 0}}, "PBEsol against r²SCAN": {"on_each_member's_sign": {"agree": 4, "disagree": 0}, "on_each_pair's_order": {"agree": 6, "disagree": 0}, "mean_difference": -0.625, "mean_absolute_difference_as_percent_of_the_mean_size": 5.7, "mean_absolute_difference_in_changes_between_members_as_percent_of_their_mean_size": 8.7}, "LAK against r²SCAN": {"on_each_member's_sign": {"agree": 4, "disagree": 0}, "on_each_pair's_order": {"agree": 6, "disagree": 0}, "mean_difference": 1.1, "mean_absolute_difference_as_percent_of_the_mean_size": 5.1, "mean_absolute_difference_in_changes_between_members_as_percent_of_their_mean_size": 3.3}}}, {"quantity": "the rise in resistivity times thickness for one defect on each nm², in µΩ cm nm", "methods_and_checks": ["Plane-wave PAW DFT in the DFT code gave the probabilities with which the face reflects each Bloch state at the Fermi level of a half-infinite crystal into each other one. Boltzmann's equation then gave what that costs a current along the face, with the crystal's own band velocities and one mean free path for all states. Nothing is fitted. Structures were relaxed in r²SCAN (with rVV10 under a sheet), in cells about 1 nm wide, but for steps and ordered layers. A learned potential first relaxed any defects and roughness, and annealed or melted any cover that was laid at random, which may have ordered. All methods share those structures. Faces and their endings were chosen by their geometry, and not by their energies. drift_lost is 0 for a face that keeps every electron's velocity along it, and 1 for a diffuse one, and it passes 1 where electrons are turned back. One minus it is the specularity that gives a thick film the same resistivity under Fuchs' boundary condition on this crystal's own Fermi surface. That isn't the one that the free-electron formula would fit, nor the share that keeps its wavevector. The added resistivity times the thickness is for one such face on a film that is much thicker than the mean free path, and doesn't depend on that path. Both are means over the current's directions in the face, unless one is named. A point defect's cross-section is the rise in drift_lost over the flat bare face's, times the area for each defect. The atoms are frozen. Left out are roughness on scales beyond the cell, any conduction by surface states or by a covering layer itself, collisions while an electron lingers at the face, and a thin film's own quantised bands. This method missed its lab check. The main method differed from 14 measured rises in resistivity of thin single-crystal films, of 6 elemental metals, by a factor of 1.8 on average (all too low), with a guessed roughness or cover and the other face diffuse. In the one magnet it was over fourfold too low. It differed from 12 measured effects of covering or roughening a face by a factor of 2.0 on average, and on differences between one metal's covers did hardly better than predicting none. Nearly all of those measurements are from one laboratory. No compound has a firm check. Earlier calculations of scattering at faces missed too. For adsorbates in eight small cells, a cutoff of 570 eV, a thicker slab and a denser self-consistent mesh each moved drift_lost by at most 1.5%, four times the summed k-points by at most 3% (but one bare face's by 7%), and a deeper and finer relaxation by at most 6%. Cells 1.5 times as wide moved it by at most 3% for four rough faces and by +13% for an oxidised one, and raised four lone adsorbates' cross-sections by 0 to 23%. A smearing of 0.2 eV can itself change a face's reflections. Quantum wave packets, in tight-binding models fitted to DFT, were run on wide unrelaxed films 4 to 10 nm thick, with a lifetime of 15 fs. Their rise over the bulk's resistivity was the following multiple of this model's for the same finite film: 1.07 to 1.4 for rough Cu(111) and Cu(100), 1.4 to 1.6 for rough Rh(111), 1.6 to 2.4 for rough Mo(100), 0.8 to 0.9 for flat Cu(111), 1.2 to 1.3 for flat Rh(111), and 1.6 to 1.9 for flat Mo(100). On flat Cu(100) they gave a rise of 2 to 4%, where this model gives under 0.5%."], "members": [{"member": "Mo(110)", "note": "It has one in each 112 Å².", "r²SCAN": 3.59, "PBEsol": 3.41, "LAK": 3.9}, {"member": "Mo(100)", "note": "It has one in each 159 Å². In this cell the flat bare face is reconstructed, with its outermost atoms 0.25 Å rms off the crystal's period. It may differ in another cell or when warm.", "r²SCAN": 2.04, "PBEsol": 2.01, "LAK": 2.21}, {"member": "Mo(211)", "note": "It has one in each 146 Å².", "r²SCAN": 3.08, "PBEsol": 2.67, "LAK": 3.34}, {"member": "Mo(111)", "note": "It has one in each 155 Å².", "r²SCAN": -1.07, "PBEsol": -0.95, "LAK": -0.99}], "agreement": {"margin": 0.2, "all methods": {"on_each_member's_sign": {"agree": 4, "disagree": 0}, "on_each_pair's_order": {"agree": 6, "disagree": 0}}, "PBEsol against r²SCAN": {"on_each_member's_sign": {"agree": 4, "disagree": 0}, "on_each_pair's_order": {"agree": 6, "disagree": 0}, "mean_difference": -0.125, "mean_absolute_difference_as_percent_of_the_mean_size": 7.6, "mean_absolute_difference_in_changes_between_members_as_percent_of_their_mean_size": 11.6}, "LAK against r²SCAN": {"on_each_member's_sign": {"agree": 4, "disagree": 0}, "on_each_pair's_order": {"agree": 6, "disagree": 0}, "mean_difference": 0.205, "mean_absolute_difference_as_percent_of_the_mean_size": 8.4, "mean_absolute_difference_in_changes_between_members_as_percent_of_their_mean_size": 5.2}}}]}